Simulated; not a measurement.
{"formula": "NaAgMoO4", "space_group": "Pnma", "property": "orbital make-up of the electronic states", "method": {"name": "r²SCAN, with Löwdin's projections of the states", "program": "our DFT code", "known_error": "In our tests on 61 crystals, our DFT code and VASP agreed within 0.05 eV on a centre and 1 point on a share nine times in ten, but another choice of orbitals often changes a share by 10 to 60% of itself, and typically moves a centre by 0.1 eV, or by 0.3 for an early metal's d and 0.7 for a metal's p."}, "notes": ["Our DFT code projects the states on free atoms' orbitals, made orthogonal by Löwdin's method, and our own script averages over energy, so counts and shares are approximate.", "A shell's centre is the mean energy of the middle 80% of its filled states, over all its element's atoms, and its marks are the means around their 10% and 90% points. Its count includes its share of the bonds, so a formally empty shell has one too.", "What a shell has below the lowest energy that is counted, as in the 2s bands of N, O and F, is left out, so its count can be short.", "Energies are from the valence-band top, and states are counted down to −12 eV. A shell may have gaps between its marks, so its centre is a mean and needn't be a level. Weight in a distant band can pull a mark far out, and the centre too.", "The shares of the highest filled and the lowest empty state are means over any states that are degenerate with them. Those within 0.3 eV can differ, since a flatter band nearby can outweigh that state.", "The remaining notes are on the crystal's structure and ground state.", "r²SCAN puts Cu's and Ag's filled d levels too high, so such a compound's gap is typically 0.8 to 1.5 eV too narrow, and can close."], "caution": "Some of these results are doubtful; see the notes after them.", "structure": {"cell": {"a": 10.315, "b": 7.08, "c": 5.582}, "sites": [["Na", "4a", 0, 0, 0], ["Ag", "4c", 0.1355, 0.25, 0.4987], ["Mo", "4c", 0.3165, 0.25, 0.0143], ["O", "4c", 0.1458, 0.25, 0.0706], ["O", "4c", 0.3561, 0.25, 0.7057], ["O", "8d", 0.1163, 0.5471, 0.6515]], "relaxed_in": "r²SCAN", "starting_structure": "a calculated one from the Open Quantum Materials Database"}, "values": {"filled_shells": {"Ag 4d": {"electrons_per_atom": 9.9, "centre_eV": -1.52, "lower_mark_eV": -3.3, "upper_mark_eV": -0.4}, "Mo 4d": {"electrons_per_atom": 3.5, "centre_eV": -4.58, "lower_mark_eV": -5.1, "upper_mark_eV": -3.0}, "O 2p": {"electrons_per_atom": 4.8, "centre_eV": -2.9, "lower_mark_eV": -4.9, "upper_mark_eV": -0.9}}, "shares_within_0.3_eV_of_the_valence_band_top_percent": {"Ag 4d": 55, "O 2p": 40, "Mo 4d": 2, "the rest": 3}, "shares_within_0.3_eV_of_the_conduction_band_bottom_percent": {"Mo 4d": 20, "O 2p": 13, "Ag 4d": 1, "the rest": 66}, "shares_of_the_highest_filled_state_percent": {"Ag 4d": 55, "O 2p": 41, "Mo 4d": 2, "the rest": 2}, "shares_of_the_lowest_empty_state_percent": {"Mo 4d": 14, "O 2p": 11, "Ag 4d": 1, "the rest": 75}}, "ground_state": {"method": "r²SCAN", "program": "our DFT code", "energy_above_hull_meV_per_atom": 3, "magnetic_order": "none"}, "notes_on_the_results": {"notes": ["The rest of the states lies in shells that aren't named, such as most elements' outer s, or in no orbital, as between the atoms. At the conduction-band bottom it is so large that the named shells are a poor description. Most metals' empty p shells aren't projected on, so their neighbours' counts and shares take in part of that weight."]}, "run_times": {"this_property": ["Our DFT code, r²SCAN single point with density of states (28 atoms, 60 k-points, 480-point k-mesh for the density of states): 49 s on 16 vCPUs (AMD EPYC)."]}}